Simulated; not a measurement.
{"formula": "VO(PO4)", "space_group": "P4/n", "property": "lattice thermal conductivity", "of": {"temperature_K": 600}, "method": {"name": "the phonons' Boltzmann equation with three-phonon, four-phonon and isotope scattering, and wave-like tunnelling between branches, on forces from r²SCAN+rVV10", "program": "The DFT code, phono3py 4.13 and FourPhonon 1.3, with our own scripts for the force constants", "known_error": "In our test of r²SCAN+rVV10 near 300 K on 14 crystals of layers or chains, and none of molecules, it was typically a factor of 1.4 from the measured value, and mostly too high."}, "notes": ["The crystal is taken as perfectly ordered, and any mixing of its elements on one kind of site, as in a solid solution, would usually lower the conductivity, and greatly if their masses differ widely.", "The conductivity is a mean over directions, for the perfect lattice as it is at 0 K, whether or not that survives to this temperature.", "The force constants were fitted to the forces in 100 randomly displaced supercells, with Born charges found by perturbation theory with r²SCAN.", "Across weak bonds the value is the least sure: in three layered crystals, other random supercells moved it by 11 to 24%, and the ratio of the best direction to the worst by up to 37%.", "The strongest bonds set the cubic forces' share, which says little of a loosely held atom.", "The carriers' medians are weighted by the heat that each mode carries, and that of the free path needn't be the product of the other two. These medians follow whichever modes still carry the heat, so more scattering can raise them.", "The carriers' speed along a direction is only its part that way, and the figures that name no direction are of the mean.", "Branches are counted from the lowest at each wavevector.", "The phonons' mesh has 539 wavevectors, and a listed mode's share of the heat is that of all its equivalent wavevectors together. The modes nearest Γ also stand for the longer waves that the mesh misses, so their shares, and those of the lowest frequencies, depend on the mesh. The four-phonon rates are sampled at random, so the lifetime and share of a mode that is scattered mostly that way can be far off.", "Tunnelling between branches is in the conductivity, and is left out of the shares of the heat and of the medians.", "The grains' walls are taken to scatter every phonon. The values by axis within one grain have the bulk crystal's tunnelling.", "An element's sites are numbered in the order in which the structure lists them.", "Wavevectors q are in the reciprocal axes of the conventional cell.", "The remaining notes are on the crystal's structure and ground state.", "The gap in r²SCAN+rVV10 is typically 20 to 30% too narrow, by our tests."], "structure": {"origin_choice": 2, "cell": {"a": 6.16, "c": 4.156}, "sites": [["V", "2c", 0.25, 0.25, 0.1235], ["P", "2a", 0.25, 0.75, 0], ["O", "2c", 0.25, 0.25, 0.7458], ["O", "8g", 0.0486, 0.7272, 0.7845]], "relaxed_in": "r²SCAN+rVV10", "starting_structure": "a calculated one from the Materials Project"}, "values": {"conductivity_W_per_m_K": 4.9, "conductivity_by_axis_W_per_m_K": {"a": 6.6, "b": 6.6, "c": 1.5}, "isotopically_pure_conductivity_W_per_m_K": 4.9, "conductivity_in_100_nm_grains_W_per_m_K": 4.3, "conductivity_by_axis_within_one_100_nm_grain_W_per_m_K": {"a": 5.9, "b": 5.9, "c": 1.3}, "frequency_below_which_heat_is_carried_in_100_nm_grains_cm-1": {"50%": 140, "90%": 436}, "percent_of_heat_by_the_lowest_three_branches_in_100_nm_grains": 40, "lattice_thermal_diffusivity_mm2_per_s": 1.5, "isochoric_heat_capacity_MJ_per_m3_K": 3.16, "heat_carriers": {"median_free_path_nm": 4.5, "median_speed_km_per_s": 3.1, "median_lifetime_ps": 1.4, "percent_of_heat_capacity_that_carries_half_the_heat": 4.8}, "heat_carriers_along_the_best_direction": {"median_speed_km_per_s": 2.7, "median_lifetime_ps": 1.3, "percent_of_heat_capacity_that_carries_half_the_heat": 3.2}, "heat_carriers_along_the_worst_direction": {"median_speed_km_per_s": 2.0, "median_lifetime_ps": 3.5, "percent_of_heat_capacity_that_carries_half_the_heat": 0.48}, "frequency_below_which_heat_is_carried_cm-1": {"50%": 126, "90%": 384}, "percent_of_heat_by_frequency_cm-1": {"0 to 100": 41, "100 to 200": 30, "200 to 300": 14, "300 to 400": 5, "400 to 500": 4, "500 to 600": 3, "over 600": 2}, "percent_of_heat_by_branch": {"1": 19, "2": 18, "3": 9, "4": 4, "5": 5, "6": 6, "7 to 42": 39}, "modes_that_carry_the_most_heat": [{"branch": 2, "at": "q = (1/7, 0, 0)", "equivalent_wavevectors": 4, "frequency_cm-1": 37, "speed_km_per_s": 4.6, "lifetime_ps": 33, "percent_of_heat": 6.0}, {"branch": 2, "at": "q = (1/7, 0, 1/11)", "equivalent_wavevectors": 8, "frequency_cm-1": 42, "speed_km_per_s": 4.3, "lifetime_ps": 8.8, "percent_of_heat": 2.3}, {"branch": 1, "at": "q = (1/7, 0, 0)", "equivalent_wavevectors": 4, "frequency_cm-1": 22, "speed_km_per_s": 3.1, "lifetime_ps": 20, "percent_of_heat": 1.7}, {"branch": 3, "at": "q = (1/7, 0, 1/11)", "equivalent_wavevectors": 8, "frequency_cm-1": 62, "speed_km_per_s": 6.1, "lifetime_ps": 2.1, "percent_of_heat": 1.2}, {"branch": 1, "at": "q = (1/7, 1/7, 0)", "equivalent_wavevectors": 4, "frequency_cm-1": 33, "speed_km_per_s": 3.3, "lifetime_ps": 14, "percent_of_heat": 1.1}, {"branch": 1, "at": "q = (1/7, 0, 1/11)", "equivalent_wavevectors": 8, "frequency_cm-1": 33, "speed_km_per_s": 3.1, "lifetime_ps": 8.3, "percent_of_heat": 1.1}, {"branch": 2, "at": "q = (1/7, 0, 2/11)", "equivalent_wavevectors": 8, "frequency_cm-1": 54, "speed_km_per_s": 3.4, "lifetime_ps": 7.3, "percent_of_heat": 1.0}, {"branch": 2, "at": "q = (2/7, 0, 1/11)", "equivalent_wavevectors": 8, "frequency_cm-1": 71, "speed_km_per_s": 3.5, "lifetime_ps": 6.8, "percent_of_heat": 0.9}], "heat_capacity_weighted_anharmonic_linewidth_percent_of_frequency": 3.2, "cubic_forces_at_classical_thermal_displacements_percent_of_harmonic": 19, "four_phonon_percent_of_heat_carrying_phonons_scattering": 21, "tunnelling_percent_of_conductivity": 12}, "ground_state": {"method": "r²SCAN+rVV10", "program": "dft", "energy_above_hull_meV_per_atom": 21, "magnetic_order": "none"}, "notes_on_the_results": {"notes": ["The conductivity would be 31% higher without four-phonon scattering, and 2% lower in the relaxation-time approximation.", "Our own correction for the longest sound waves, which phono3py's mesh samples poorly, gives 7% of the conductivity.", "Tunnelling isn't calculated again for the mean values without four-phonon scattering, with one isotope of each element and in grains, but is held at 0.58 W/(m K).", "By the fitted force constants, the lowest optical mode at Γ is 81 cm⁻¹, moving the atoms mostly perpendicular to c, with 100% of its kinetic energy on O (100% on O2); and the lowest mode of the waves that double the cell, at Z, is 70 cm⁻¹, moving the atoms mostly perpendicular to c, with 48% of its kinetic energy on O (46% on O2), 29% on V and 22% on P.", "A separate calculation of its harmonic spectrum, by frozen waves, found no imaginary mode at its own wavevectors.", "The remaining notes are on the crystal's structure and ground state.", "The crystal lies 21 meV per atom above another structure of this formula, one from the Materials Project in space group P4/n too but with its atoms arranged differently."]}, "run_times": {"this_property": ["Drawing of randomly displaced supercells: 2 s on 4 vCPUs (AMD EPYC).", "r²SCAN+rVV10 single point, 104 runs: from 8 s (42 atoms, 18 k-points) to 29 s (70 atoms, 3×3×3 k-mesh) on 16 vCPUs (AMD EPYC), summing to 23 min.", "r²SCAN DFPT permittivity and Born charges with their ground state (14 atoms, 90 k-points, further k-points of its own for the field's response): 10 s on 16 vCPUs (AMD EPYC).", "phono3py and FourPhonon, phonon Boltzmann transport with three-phonon scattering and randomly sampled four-phonon processes, after a fit of force constants to given forces (14 atoms, 539 three-phonon q-points): 5.1 min on 16 vCPUs (AMD EPYC).", "Together these used 7.5 vCPU-hours."]}}